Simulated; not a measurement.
{"formula": "LiGaSiO4", "space_group": "R3", "property": "band gap under pressure", "method": {"name": "r²SCAN, from cells of slightly less and more volume with the shape and atoms relaxed, at 0 K", "program": "dft", "known_error": "In our tests of r²SCAN on nine mostly stiff crystals without moments, the gap's dE/d ln V was on average 1.0 eV from the measured one and its dE/dP 7 meV per GPa, though a soft crystal's error per GPa can be many times that."}, "notes": ["The remaining notes are on the crystal's structure and ground state.", "The gap in r²SCAN is typically 20 to 30% too narrow, by our tests."], "structure": {"cell": {"a": 13.642, "c": 9.082}, "sites": [["Li", "9b", 0.0168, 0.2069, 0], ["Li", "9b", 0.143, 0.6881, 0.1639], ["Ga", "9b", 0.0194, 0.2152, 0.3319], ["Ga", "9b", 0.1376, 0.6805, 0.4985], ["Si", "9b", 0.0126, 0.2099, 0.6666], ["Si", "9b", 0.1373, 0.6833, 0.833], ["O", "9b", 0.0016, 0.3235, 0.6655], ["O", "9b", 0.0123, 0.6714, 0.8334], ["O", "9b", 0.0733, 0.2034, 0.5141], ["O", "9b", 0.0818, 0.207, 0.81], ["O", "9b", 0.1038, 0.2149, 0.1759], ["O", "9b", 0.2024, 0.7394, 0.678], ["O", "9b", 0.2109, 0.7576, 0.974], ["O", "9b", 0.2173, 0.7682, 0.342]], "relaxed_in": "r²SCAN", "starting_structure": "a measured one from the Crystallography Open Database"}, "values": {"gap_slope_with_pressure_meV_per_GPa": 38.6, "gap_slope_with_log_volume_eV": -3.77, "least_direct_gap_slope_with_log_volume_eV": -3.65, "hydrostatic_bulk_modulus_GPa": 97.9}, "ground_state": {"method": "r²SCAN", "program": "dft", "energy_above_hull_meV_per_atom": 0, "band_gap_eV": 4.92, "magnetic_order": "none"}, "notes_on_the_results": {"notes": ["With 2% less and more volume (steps of 0.02 in ln V), and the shape and atoms relaxed, the pressure changes by +2.05 and −1.86 GPa, which is a bulk modulus of 97.9 GPa. Each 1% of volume changes a by 0.35% and c by 0.29%.", "The r²SCAN gap changes by +74 meV when squeezed and by −77 meV when stretched, so dE/d ln V is −3.77 eV and dE/dP is 38.6 meV per GPa.", "The least direct gap changes by +73 meV when squeezed and by −73 meV when stretched, so its dE/d ln V is −3.65 eV and its dE/dP is 37.3 meV per GPa."]}, "run_times": {"this_property": ["r²SCAN relaxation in a fixed cell, 5 runs (42 atoms, 100 k-points): from 30 s (2 steps) to 50 s (5 steps) on 16 vCPUs (AMD EPYC), summing to 3.2 min.", "r²SCAN single point with band energies, 3 runs (42 atoms, 3×3×3 k-mesh, bands at 28 k-points): 17 to 18 s each on 16 vCPUs (AMD EPYC), summing to 52 s.", "Together these used 65 vCPU-minutes."]}}